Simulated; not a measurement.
{"formula": "In2Te2S", "space_group": "C2/m", "property": "relaxed structure and formation energy", "method": {"name": "r²SCAN+rVV10", "program": "dft", "known_error": "On layered crystals in our tests, it missed measured formation enthalpies by 0.08 eV per atom and volumes by 1.9% on average. Its competing phases and elements may have used any of our builds. Put on one zero, their energies agreed within 0.13 meV per atom in nine of ten, but about one magnetic run in fifty ended in another state."}, "notes": ["A learned potential took the relaxation's first steps, and DFT finished it. No distortion of lower symmetry was looked for, except any that an order of spins or orbitals brings, so the crystal may be unstable against one.", "The values with spin–orbit coupling rest on a further run, with no atom moved. All the others leave it out.", "The hull is built from a list of measured and predicted phases of these elements, in the same method. Most of those were relaxed by a learned potential and then loosely by DFT, which in a few left the potential's cell as it was.", "A label such as In1 counts that element's sites, in the structure's order.", "The formation energy is relative to fcc In, trigonal Te and orthorhombic S₈.", "Our list of phases has no other structure of this formula, so none was compared.", "The gap in r²SCAN+rVV10 is typically 20 to 30% too narrow, by our tests.", "With spin–orbit coupling a gap in r²SCAN+rVV10 is usually too narrow, so it needn't be nearer the real one than the gap without."], "values": {"formation_energy_eV_per_atom": -0.472, "energy_above_hull_meV_per_atom": 65, "cohesive_energy_eV_per_atom": 3.15, "band_gap_eV": 1.5, "gap_is_direct": false, "least_direct_gap_eV": 1.65, "density_g_per_cm3": 4.94, "volume_Å3_per_atom": 34.76, "magnetic_order": "none", "formation_energy_with_spin_orbit_eV_per_atom": -0.469, "band_gap_with_spin_orbit_eV": 1.39, "least_direct_gap_with_spin_orbit_eV": 1.54, "dimensions_of_bonding": 2, "is_polar": false, "nearest_neighbours_Å": {"In–S": 2.4, "In–Te": 2.82}, "neighbours": {"In1": "2 S at 2.42 and 3.16 Å and 3 Te (2 at 2.82 and 1 at 2.94 Å)", "In2": "1 S at 2.40 Å and 3 Te (2 at 2.84 and 1 at 2.88 Å) [InSTe₃ tetrahedron, angles 99 to 122°]", "Te1": "3 In (2 at 2.84 and 1 at 2.88 Å)", "Te2": "3 In (2 at 2.82 and 1 at 2.94 Å)", "S": "3 In (1 at 2.40, 1 at 2.42 and 1 at 3.16 Å, the nearest two 106° apart)"}, "shortest_distances_of_other_pairs_Å": {"In–In": 3.66}, "lowest_mixture_of_other_formulas": [{"formula": "In2Te3", "space_group": "Cc", "share_of_atoms": 0.667, "formation_energy_eV_per_atom": -0.42, "structure_is_from": "our own calculations"}, {"formula": "In2S3", "space_group": "I4_1/amd", "share_of_atoms": 0.333, "formation_energy_eV_per_atom": -0.772, "structure_is_from": "the Materials Project"}], "energy_above_that_mixture_meV_per_atom": 65}, "structure": {"cell": {"a": 15.414, "b": 4.317, "c": 11.884, "beta": 118.47}, "sites": [["In", "4i", 0.1514, 0, 0.0056], ["In", "4i", 0.2192, 0, 0.3619], ["Te", "4i", 0.1454, 0, 0.5438], ["Te", "4i", 0.3676, 0, 0.1578], ["S", "4i", 0.0816, 0, 0.1502]], "relaxed_in": "r²SCAN+rVV10", "before_relaxation": {"source": "a calculated one from the Alexandria database", "space_group": "C2/m", "cell": {"a": 15.951, "b": 4.397, "c": 11.996, "beta": 116.03}, "sites": [["In", "4i", 0.1617, 0, 0.0207], ["In", "4i", 0.2147, 0, 0.3609], ["Te", "4i", 0.1553, 0, 0.5579], ["Te", "4i", 0.3657, 0, 0.1457], ["S", "4i", 0.0843, 0, 0.1564]]}}, "notes_on_the_results": {"notes": ["Through its 3 Te and 2 S, In1 shares edges with 3 In, and corners with 4 In (In–S/Te–In 100 to 144°). Through its 3 Te and 1 S, In2 shares edges with 2 In, and corners with 4 In (In–S/Te–In 99 to 144°).", "The strongest bonds, judged by their lengths, form layers, and the shortest contact between those is In–S at 3.16 Å.", "No moments survive from a start with parallel spins.", "The band gap is indirect, from Γ to the zone-boundary point k = (1, 0, 0). The least direct gap lies at Γ. Here k is in the reciprocal axes of the conventional cell."]}, "run_times": {"relaxation_and_ground_state": ["The learned potential PET-MAD, first guess at the structure, which DFT may not use (10 atoms): 21 s on 4 vCPUs (AMD EPYC).", "r²SCAN+rVV10 single point, 2 runs (10 atoms): 8 s (24 k-points) and 18 s (36 k-points, spin-polarised) on 4 vCPUs (AMD EPYC).", "r²SCAN+rVV10 relaxation, 2 runs (10 atoms): 9 s (108 k-points, 2 steps) and 10 s (36 k-points, 9 steps) on 16 vCPUs (AMD EPYC).", "r²SCAN+rVV10 single point with band energies (10 atoms, 36 k-points, bands at 64 k-points): 5 s on 16 vCPUs (AMD EPYC).", "r²SCAN+rVV10 single point with band energies, 2 runs (10 atoms, 36 k-points): 10 s (bands at 10 k-points) and 14 s (bands at 26 k-points) on 4 vCPUs (AMD EPYC).", "r²SCAN+rVV10+SOC single point with band energies, 2 runs (10 atoms, 24 k-points): 12 s (bands at 11 k-points) and 13 s (with a search for the band edges over many further k-points) on 16 vCPUs (AMD EPYC).", "Together these used 18 vCPU-minutes."]}}